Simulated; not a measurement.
{"formula": "LaPt2Zn3", "space_group": "C2/m", "property": "optical response and colour of a metal", "method": {"name": "r²SCAN", "program": "dft", "known_error": "In our tests on 21 metals, its reflectance near 633 nm missed the measured one by 4 percentage points in the median, but by 19 to 28 in copper, TiN and AuAl₂, and in an earlier test by 38 in VN."}, "notes": ["The spectrum is that of independent particles, without local fields or spin–orbit coupling. The free electrons' damping isn't calculated, but taken as 0.1 eV. The transitions between bands are smeared by 0.1 eV, and their lifetimes, which would smooth peaks and dips, are left out.", "A reflectance is a flat surface's at normal incidence, and the colour is that of its mirror reflection in daylight. They and ε are means over polarisations. The film is free-standing and has that mean ε, and the sunlight is AM1.5G. The sphere is far smaller than the wavelength, and a value for a range is a mean over photon energy.", "r²SCAN misplaces the f levels of La, so the transitions from or to them are unreliable.", "The lowest plasmon is taken as the first energy at which ε₁ rises through zero with an ε₂ under 2, or under 5 if that zero is sharp. The strongest peak of energy loss can lie far higher. Over 8 eV ε₁ often grazes zero, so the plasmon can be many eV wide, and another zero could have counted. Its energy hasn't been tested against measurement."], "values": {"unscreened_plasma_energy_of_free_electrons_eV": 4.2, "least_unscreened_plasma_energy_over_polarisations_eV": 3.06, "polarisation_of_plasmon_and_onset": "in the direction in which the crystal conducts best", "lowest_plasmon_eV": 12.16, "interband_onset_eV": null, "reflectance_percent": {"450 nm": 49, "550 nm": 58, "633 nm": 65, "650 nm": 66}, "permittivity_at_633_nm": {"ε1": -9.9, "ε2": 17}, "interband_ε2": {"0.5 eV": 78, "0.75 eV": 53, "1 eV": 41, "1.25 eV": 35, "1.5 eV": 28, "2 eV": 16, "3 eV": 11, "5 eV": 6.5}, "plasmonic_quality_−ε1/ε2_at_633_nm": 0.58, "colour_CIELAB": {"L*": 81, "a*": 2, "b*": 10, "C*": 10}, "sunlight_absorbed_by_an_opaque_piece_percent": 36, "daylight_through_a_10_nm_film_percent": 30, "width_of_hyperbolic_range_eV": 0.0, "absorption_of_a_small_sphere_in_water_um2_per_um3": {"400 to 700 nm": 21, "700 to 1350 nm": 4.1}, "mean_interband_ε2_from_800_to_2500_nm": 45}, "structure": {"cell": {"a": 15.848, "b": 4.11, "c": 7.829, "beta": 117.44}, "sites": [["La", "4i", 0.146, 0, 0.0572], ["Pt", "4i", 0.2004, 0, 0.6905], ["Pt", "4i", 0.4834, 0, 0.8189], ["Zn", "4i", 0.0382, 0, 0.3837], ["Zn", "4i", 0.3131, 0, 0.5399], ["Zn", "4i", 0.4048, 0, 0.3331]], "relaxed_in": "r²SCAN", "starting_structure": "a calculated one from the Alexandria database"}, "ground_state": {"method": "r²SCAN", "program": "dft", "energy_above_hull_meV_per_atom": 59, "magnetic_order": "none"}, "notes_on_the_results": {"notes": ["The free electrons' plasma energy is 4.20 eV (5.2 along b, 4.0 at 12° from a and 3.1 at 40° from c). The plasmon is given for light polarised in the direction in which the crystal conducts best. With the transitions between bands, the lowest plasmon lies at 12.16 eV, where that polarisation's ε₁ rises through zero and ε₂, with the free electrons' part, is 1.4.", "For light polarised in the direction in which the crystal conducts best, the ε₂ of the transitions between bands is already over 1 at 0.3 eV, the lowest energy that is looked at, so no onset is given. A clear window, in which it stays under 1 just above the plasmon, is looked for only where the plasmon lies under 5 eV.", "At 633 nm, depending on the polarisation, the reflectance runs from 62 to 69%, a contrast of 7 points.", "The absorption of a small sphere of it in water has no strong, clear peak between 0.5 and 5 eV, but rises to 81 μm² per μm³ by 5 eV. The sphere's plasmon needs ε₁ near −3.5 and a small ε₂.", "From 0.77 eV to 1.33 eV, ε₁ is negative for one polarisation and positive for another, and that is the widest of several such stretches. But to count as hyperbolic it has to be larger in size than ε₂ in both, and no such range is 0.05 eV wide. Within that stretch it comes nearest at 1.00 eV, where ε is −28 + 42i along a and 9.9 + 39i perpendicular to the ab plane.", "The remaining notes are on the crystal's structure and ground state.", "Another structure of this formula, one built by analogy with a form of LaNi₂Zn₃, in space group P6/mmm, lies 30 meV per atom below the crystal."]}, "run_times": {"this_property": ["r²SCAN single point with independent-particle optics (12 atoms, 288 k-points, 144-point k-mesh for the optics, 196 bands, k·p interpolation between the k-points): 1.9 min on 16 vCPUs (Intel Xeon)."]}}